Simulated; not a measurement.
{"formula": "BaAg2Zn", "space_group": "R-3m", "property": "Bader charges", "method": {"name": "r²SCAN, with Bader's analysis of the density", "program": "our DFT code", "known_error": "In our tests on over 100 crystals, our DFT code's and VASP's mean charges of an element differed by 0.01 e in the median, and by about 0.3 e at most, in perchlorates, where our DFT code's match a calculation with all the electrons."}, "notes": ["A Bader charge is not an oxidation state: in a salt it's usually smaller, and in an alloy it also counts how the atoms share the space.", "Our own script averages the atoms' charges, and gives any maximum of the density on a bond between two like atoms of a non-metal or metalloid to those atoms.", "Electrons between the atoms, as in an electride, count as an atom's unless the density has a maximum there."], "structure": {"cell": {"a": 4.637, "c": 16.99}, "sites": [["Ba", "3a", 0, 0, 0], ["Ag", "6c", 0, 0, 0.1965], ["Zn", "3b", 0, 0, 0.5]], "relaxed_in": "r²SCAN", "starting_structure": "a calculated one from the Open Quantum Materials Database"}, "values": {"mean_charges_e": {"Ba": 1.24, "Ag": -0.62, "Zn": 0.0}, "mean_basin_volumes_Å3": {"Ba": 30.9, "Ag": 26.8, "Zn": 21.1}}, "ground_state": {"method": "r²SCAN", "program": "our DFT code", "energy_above_hull_meV_per_atom": 45, "magnetic_order": "none"}, "run_times": {"this_property": ["Our DFT code, r²SCAN single point with Bader charges (4 atoms, 1,960 k-points): 27 s on 4 vCPUs (Intel Xeon)."]}}